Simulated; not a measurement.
{"formula": "K3Ca2USe6", "space_group": "C2/m", "property": "magnetic ground state among collinear orders", "method": {"name": "r²SCAN+rVV10", "program": "dft", "known_error": "On compounds of Ce, Yb and the actinides in our tests, it told rightly whether a magnet has a net moment or is an antiferromagnet in 29 of 41, and gave moments to 30 of 43 that have no magnetic order. Its competing phases and elements may have used any of our builds. Put on one zero, their energies agreed within 0.13 meV per atom in nine of ten, but about one magnetic run in fifty ended in another state."}, "notes": ["The moments are spins alone, and a site's is that within a sphere whose radius is about 0.4 of its atom's shortest bond.", "A label such as Se1 counts that element's sites, in the structure's order.", "The values with spin–orbit coupling rest on a further run, with no atom moved and the spins started along c. All the others leave it out. A small change in an actinide's spin doesn't show that the coupling matters little.", "A partly filled 5f shell has several states in r²SCAN, and a calculation can end in one that is up to 0.1 eV per atom above the lowest, with another gap and another ranking of the magnetic orders.", "The moments on uranium are the spins alone, without the orbital moment, which opposes the spin and is usually as large or larger. The real moments on uranium, and their order, may be quite different, or they may vanish.", "r²SCAN puts the filled 5f levels of uranium too high and the empty ones too low, so the real gap may be much wider than r²SCAN's.", "With spin–orbit coupling a gap in r²SCAN+rVV10 is usually too narrow, so it needn't be nearer the real one than the gap without."], "caution": "Some of these results are doubtful; see the notes after them.", "values": {"magnetic_order": "antiferromagnetic", "kind_of_order_is_decided_in_this_method": true, "net_moment_μB_per_formula_unit": 0.0, "site_moments_μB": {"U": [1.35, -1.35], "Se1": [0.05, -0.05], "Se2": [0.05, -0.05]}, "with_spin_orbit": {"sizes_of_spin_moments_μB": {"U": 1.22}}, "without_it_on_the_same_k_points": {"sizes_of_spin_moments_μB": {"U": 1.35}}, "list_of_orders": [{"order": "the ground state's order (spins opposed in 2/3 of the U–U pairs at 7.32 Å and none at 7.90 Å)", "energy_meV_per_magnetic_atom": -1.6}, {"order": "spins opposed in 2/3 of the U–U pairs at 7.32 Å and all at 7.90 Å", "energy_meV_per_magnetic_atom": -1.6}, {"order": "spins opposed in none of the U–U pairs at 7.32 Å and all at 7.90 Å", "energy_meV_per_magnetic_atom": -0.7}, {"order": "parallel spins", "energy_meV_per_magnetic_atom": 0}]}, "structure": {"cell": {"a": 7.324, "b": 12.678, "c": 7.903, "beta": 107.99}, "sites": [["K", "2a", 0, 0, 0], ["K", "4g", 0, 0.3279, 0], ["Ca", "4h", 0, 0.1661, 0.5], ["U", "2d", 0, 0.5, 0.5], ["Se", "4i", 0.2569, 0, 0.7086], ["Se", "8j", 0.2262, 0.3429, 0.7074]], "relaxed_in": "r²SCAN+rVV10", "starting_structure": "a calculated one from the Alexandria database"}, "ground_state": {"method": "r²SCAN+rVV10", "program": "dft", "energy_above_hull_meV_per_atom": 0}, "notes_on_the_results": {"notes": ["By their coarse meshes of k-points, the list's energies can be several meV off.", "Spins are opposed in 2/3 of the U–U pairs at 7.32 Å and in none at 7.90 Å. The spins form alternating (110) layers, 6.1 Å apart. With its spins parallel, the net moment is 1.00 μB per formula unit, which counts the spin outside the spheres too. The spins lie 7.3 Å or more apart and hardly couple, so they would be paramagnetic at all but the lowest temperatures.", "This is the lowest state found from seven collinear starts. The list's distances and energies, per U, are from rougher runs with fewer k-points, on the structure relaxed from parallel spins. With the full k-points, and relaxed only where that promised a gain, this state lies 1.5 meV per U below parallel spins. Relaxing this order promised next to no gain, so its structure is the one to which the parallel start relaxed. The list leaves out the state without moments, which lies at +690.", "The ground state's band edges weren't searched for again with spin–orbit coupling, so its gap with that may be too wide."]}}